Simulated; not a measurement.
{"formula": "La7Rh5", "space_group": "C2/m", "property": "electric field gradients and quadrupole couplings", "method": {"name": "r²SCAN", "program": "dft", "known_error": "In our tests on 74 crystals, 83 quadrupole couplings of various elements lay typically 10% from the measured ones, and within 25% four times in five, though small ones can be far off."}, "notes": ["The gradients are for atoms at rest. Vzz is the tensor's principal value of largest size. A coupling is the size of eQVzz/h, for the isotope's tabulated quadrupole moment Q (Stone, IAEA, INDC(NDS)-0833, 2021). A site's number counts its element's sites in the structure's order."], "caution": "Some of these results are doubtful; see the notes after them.", "values": {"sites": {"La1": {"Vzz_1e21_V_per_m2": 4.16, "asymmetry": 0.67, "Vzz_axis": "at 80° to its shortest bond (to Rh)", "isotope": "139La", "quadrupole_coupling_size_MHz": 20.7, "highest_NQR_line_MHz": 4.23}, "La2": {"Vzz_1e21_V_per_m2": 5.28, "asymmetry": 0.27, "Vzz_axis": "towards a neighbouring Rh", "isotope": "139La", "quadrupole_coupling_size_MHz": 26.3, "highest_NQR_line_MHz": 5.6}, "La3": {"Vzz_1e21_V_per_m2": 8.41, "asymmetry": 0.04, "Vzz_axis": "towards a neighbouring Rh", "isotope": "139La", "quadrupole_coupling_size_MHz": 41.9, "highest_NQR_line_MHz": 8.98}, "La4": {"Vzz_1e21_V_per_m2": -2.98, "asymmetry": 0.39, "Vzz_axis": "at 46° to its shortest bond (to Rh)", "isotope": "139La", "quadrupole_coupling_size_MHz": 14.9, "highest_NQR_line_MHz": 3.13}, "Rh1": {"Vzz_1e21_V_per_m2": 3.4, "asymmetry": 0.48}, "Rh2": {"Vzz_1e21_V_per_m2": -7.7, "asymmetry": 0.47}, "Rh3": {"Vzz_1e21_V_per_m2": 2.37, "asymmetry": 0.1}}}, "structure": {"cell": {"a": 13.669, "b": 4.06, "c": 12.455, "beta": 105.9}, "sites": [["La", "2a", 0, 0, 0], ["La", "4i", 0.1552, 0, 0.5525], ["La", "4i", 0.2385, 0, 0.86], ["La", "4i", 0.4578, 0, 0.7148], ["Rh", "2d", 0, 0.5, 0.5], ["Rh", "4i", 0.1934, 0, 0.3121], ["Rh", "4i", 0.386, 0, 0.074]], "relaxed_in": "r²SCAN", "starting_structure": "a calculated one from the Alexandria database"}, "ground_state": {"method": "r²SCAN", "program": "dft", "energy_above_hull_meV_per_atom": 20, "magnetic_order": "none"}, "notes_on_the_results": {"notes": ["At Rh1, Rh2 and Rh3, a coarser mesh of k-points may change the gradient by up to a quarter, or by 0.04 × 10²¹ V/m² where it is small."]}, "run_times": {"this_property": ["r²SCAN single point with electric field gradients, 2 runs (12 atoms): 17 s (288 k-points) and 40 s (640 k-points) on 16 vCPUs (AMD EPYC)."]}}